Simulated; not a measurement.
{"formula": "K3AgMn2Br8", "space_group": "P-3m1", "property": "effective masses", "method": {"name": "r²SCAN+U+rVV10 without spin–orbit coupling or phonons, as the bare bands' conductivity masses, averaged over each edge's carriers at 300 K", "program": "The DFT code and BoltzTraP2 26.3.1", "known_error": "We have no test on magnets, whose masses depend strongly on the functional and the U."}, "notes": ["A carrier's mass is the harmonic mean over directions.", "The distance to the next band is the least at one k-point, among the states within 0.1 eV of the edge.", "The masses are averaged over magnetic domains.", "The moments are held in their order, which a real crystal may have lost at 300 K. Another order, even of nearly the same energy, can halve or double a heavy mass.", "These masses can depend strongly on the U, and with the same U two codes differed by a quarter in one of our tests. Real carriers in such a crystal may hop as small polarons, which are left out.", "The remaining notes are on the crystal's structure and ground state.", "In our tests on five chlorides and bromides, the gap in r²SCAN with a U was up to 1.5 eV too narrow.", "r²SCAN+U+rVV10 can choose the wrong magnetic order, or give one to a crystal that really has none."], "values": {"electron_mass_mₑ": 0.47, "electron_masses_by_direction_mₑ": {"in the ab plane": 0.44, "along c": 0.56}, "electron_density_of_states_mass_mₑ": 0.46, "effective_density_of_conduction_states_at_300_K_per_cm3": 7.8e+18, "distance_to_the_next_conduction_band_of_its_spin_eV": 0.64, "hole_mass_mₑ": 1.9, "hole_masses_by_direction_mₑ": {"in the ab plane": 1.3, "along c": 22}, "hole_density_of_states_mass_mₑ": 3.5, "effective_density_of_valence_states_at_300_K_per_cm3": 1.7e+20, "distance_to_the_next_valence_band_of_its_spin_eV": 0.19}, "structure": {"cell": {"a": 7.597, "c": 9.321}, "sites": [["K", "1a", 0, 0, 0], ["K", "2d", "1/3", "2/3", 0.409], ["Ag", "1b", 0, 0, 0.5], ["Mn", "2d", "1/3", "2/3", 0.8154], ["Br", "2d", "1/3", "2/3", 0.076], ["Br", "6i", 0.1635, 0.8365, 0.6925]], "relaxed_in": "r²SCAN+U+rVV10 (U = 1.7 eV on Mn)", "starting_structure": "a calculated one from the Alexandria database"}, "ground_state": {"method": "r²SCAN+U+rVV10", "program": "dft", "energy_above_hull_meV_per_atom": 94, "magnetic_order": "antiferromagnetic"}, "notes_on_the_results": {"notes": ["The magnetic cell is twice as large as the crystal's primitive cell. That folds the bands, so the next band can be the same one, brought from another wavevector."]}, "run_times": {"this_property": ["r²SCAN+U+rVV10 single point with band energies, 7 runs (28 atoms, 72 k-points, spin-polarised): from 68 s (bands at 25 k-points) to 5.2 min (bands at 160 k-points) on 16 vCPUs (Intel Xeon), summing to 28 min.", "BoltzTraP2, band interpolation and Boltzmann transport (28 atoms, 10 bands, 421 irreducible k-points): 4 s on 4 vCPUs (AMD EPYC).", "Together these used 7.5 vCPU-hours."]}}